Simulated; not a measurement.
{"subject": "Segregation of Ti in place of Sc to the coincidence interface of Al3Sc(111) with Ta-terminated WC-type TaN(0001)", "series": ["Guests in place of Sc at the coincidence interface of Al3Sc(111) with Ta-terminated WC-type TaN(0001), in which the guest changes", "Ti in place of Sc at the interfaces of Al3Sc (L12), in which the other material or the faces that meet changes"], "method": "Plane-wave PAW r²SCAN, at a cutoff of 510 eV, with no spin–orbit coupling, zero-point energy or entropy. The periodic cell has 156 sites and one guest for every 0.87 nm² of the interface, 10.0 Å from its images. Its size is fixed, and its second interface, whose atoms are held, is 14.3 Å away across the Al3Sc. The learned potential PET-MAD proposed forms at the interface from 20 starts. r²SCAN relaxed 2 of those forms, mostly the likeliest to be lowest. The perfect crystal, in a cell of 108 sites, was searched likewise. Throughout, the perfect crystal included, the guest replaces one Sc atom. It may prefer another sort of site, which isn't compared here. A guest beside a vacancy wasn't tried, and a large one may lie lower there. Nor was it tried on the sites of the TaN or inside that, where it may lie lower. Relaxations ran to 0.015 eV/Å, looser than the program's default, on 4 k-points with a Gaussian smearing of 0.25 eV. Each energy is a single point on 27 k-points, at a smearing of 0.15 eV, with a search for lower electronic states, extrapolated to no smearing. In those the program solves a few k-points and interpolates to the rest, which isn't its default, and the search's trials take a coarser mesh. The other cells' meshes are about as dense. The other methods are such single points on r²SCAN's lowest structures, scaled to their own volume of Al3Sc: PBEsol (480 eV, lengths × 0.9961) and RPBE (480 eV, lengths × 1.0128). Neighbours are an element's atoms up to 1.25 times as far as its nearest. A Bader charge is left out where the program warned that the basins are ill-defined. A segregation energy is a form's energy less that of the guest's lowest form in the perfect crystal, so a negative one means that the interface binds it. Whether the guest would dissolve or precipitate isn't tested.", "known_errors": "In our tests on 6 cases at interfaces, twice the area moved the lowest segregation energy by 0.04 eV on average (8% of the mean size, and at most 0.11 eV), and the change in the work of separation by 0.07 eV on average (8% of the mean size, and at most 0.18 eV). Harder searches on other potentials found a form over 0.05 eV lower, in the bulk or at the interface, in none of 20 random cases, and on the faces in 4 of 20. None of those tests had a compound wire or SiO2. ", "lab_check": "Too few measurements could be compared to pass or fail our segregation energies at interfaces. Against the only one, a loosely measured enthalpy at Al's interface with Al₂O₃, r²SCAN bound the guest too weakly, by 57% of the measured size.", "clean_interface": {"method": "r²SCAN", "surface_cells_of_wire_and_partner": [1, 4], "angle_between_their_shortest_lattice_vectors_deg": 0.0, "wire_strain_percent": 0, "partner_principal_strains_percent": [-1.6, -1.6], "wire_thickness_A": 14.3, "partner_thickness_A": 11.1, "wire_atoms_in_a_full_layer": 12, "wire_atoms_added_at_the_interface": 0, "wires_outer_layers": [{"atoms": 12, "spacing_from_the_partners_first_layer_A": 2.37}], "pairs_across_the_interface": {"Al-N": {"shortest_A": 3.78}, "Al-Ta": {"shortest_A": 2.82, "within_3.49_A": {"pairs_per_nm2": 31.1, "mean_A": 2.85}}, "Sc-N": {"shortest_A": 4.02}, "Sc-Ta": {"shortest_A": 3.06, "within_4.08_A": {"pairs_per_nm2": 10.4, "mean_A": 3.06}}}, "work_of_separation_J_m2": 4.36, "work_of_parting_one_layer_within_the_wire_J_m2": 2.73, "found_by": "learned potentials' searches over translations and the number of the wire's formula units, with the lowest forms relaxed in r²SCAN. The orientation and termination were chosen, and the interface was kept sharp."}, "in_the_perfect_crystal": [{"form": "in place of Sc", "r²SCAN": {"site_without_the_guest": {"neighbours": "12 Al at a mean 2.89 Å", "Voronoi_volume_A3": 17.1}, "guest_to_neighbours_A": {"Al": [2.85, 2.85, 2.85, 2.85, 2.85, 2.85, 2.85, 2.85, 2.85, 2.85, 2.85, 2.85]}, "guest_Voronoi_volume_A3": 16.4, "largest_move_of_the_host_A": 0.04, "guest_Bader_charge_e": 0.95, "guest_Hirshfeld_moment_muB": 0.0}, "PBEsol": {"guest_Hirshfeld_moment_muB": 0.0}, "RPBE": {"guest_Hirshfeld_moment_muB": 0.0}}], "at_the_interface": [{"form": "in place of Sc, 1.4 Å from the plane", "such_places_per_nm2": 3.46, "r²SCAN": {"site_without_the_guest": {"neighbours": "9 Al at a mean 2.88 Å and 3 Ta at a mean 3.06 Å", "Voronoi_volume_A3": 17.6}, "guest_to_neighbours_A": {"Al": [2.8, 2.8, 2.8, 2.87, 2.87, 2.87, 2.87, 2.87, 2.87], "Ta": [3.01, 3.01, 3.01]}, "guest_Voronoi_volume_A3": 16.9, "largest_move_of_the_host_A": 0.08, "guest_Hirshfeld_moment_muB": 0.0, "segregation_energy_eV": -0.36}, "PBEsol": {"guest_Hirshfeld_moment_muB": 0.0}, "RPBE": {"guest_Hirshfeld_moment_muB": 0.0}}, {"form": "in place of Sc, 3.6 Å from the plane", "such_places_per_nm2": 3.46, "r²SCAN": {"site_without_the_guest": {"neighbours": "12 Al at a mean 2.92 Å", "Voronoi_volume_A3": 17.5}, "guest_to_neighbours_A": {"Al": [2.85, 2.85, 2.85, 2.85, 2.85, 2.85, 2.86, 2.86, 2.86, 2.95, 2.95, 2.95]}, "guest_Voronoi_volume_A3": 16.9, "largest_move_of_the_host_A": 0.04, "guest_Hirshfeld_moment_muB": 0.0, "segregation_energy_eV": 0.09}}], "lowest_form": {"segregation_energy_eV": {"r²SCAN": -0.36, "PBEsol": -0.34, "RPBE": -0.31}, "agreement": "The methods agree on the sign. In r²SCAN, PBEsol and RPBE the interface binds the guest. They span 0.05 eV, or 14% of the largest."}, "cohesion": {"method": "The cell is parted between its two materials by 13 Å of vacuum, with a dipole correction, and relaxed. The change in the work of separation is the guest's energy on the faces less that in its lowest form at the interface (Rice and Wang's measure), so a positive one strengthens it and a negative one embrittles it. This is ideal brittle parting, with no plasticity, and it matters only as far as the guest gathers there. r²SCAN relaxed 3 of the potential's forms on the faces. The two materials stay joined at the cell's second interface.", "lab_check": "This sort missed its lab check, of the sign of a guest's effect on adhesion. With the guest in the lowest form that counted on either face, r²SCAN (in some cases r²SCAN+rVV10) had the right sign in 12 of 13 cases where it lowers a measured adhesion, and in 6 of 11 where it raises one (3 of 11 before we found values on oxides' faces unsound, and stopped counting them). With the guest kept on the wire's face those were 9 of 13 and 9 of 11. Most of the measurements are loose, and a bare face can be far more reactive than a real one.", "doubts": ["Some of these results are doubtful; see the notes after them."], "with_the_guest_on_the_face_of_the_wire": {"form": "in place of Sc, 0.4 Å beneath the outermost plane of the face of Al3Sc, though open to the vacuum", "r²SCAN": {"site_without_the_guest": {"neighbours": "9 Al at a mean 2.88 Å"}, "guest_to_neighbours_A": {"Al": [2.69, 2.69, 2.69, 2.85, 2.85, 2.85, 2.85, 2.85, 2.85]}, "largest_move_of_the_host_A": 0.08, "guest_Bader_charge_e": 0.94, "guest_Hirshfeld_moment_muB": 0.0, "change_in_work_function_eV": 0.0, "segregation_energy_eV": -0.24}, "PBEsol": {"guest_Hirshfeld_moment_muB": 0.0}, "RPBE": {"guest_Hirshfeld_moment_muB": 0.0}, "change_in_work_of_separation_eV_per_guest": {"r²SCAN": 0.13, "PBEsol": 0.12, "RPBE": 0.12}, "at_this_coverage": {"r²SCAN": {"J_m2": 0.02, "percent_of_the_clean_work": 0.6}}, "agreement": "The methods agree on the sign. In r²SCAN, PBEsol and RPBE it raises the work of separation of the interface. They span 0.01 eV, or 8% of the largest."}, "with_the_guest_on_the_face_of_the_other_material": {"form": "2.1 Å beyond the outermost plane of the face of TaN, with one Sc site left empty on the other face", "r²SCAN": {"site_without_the_guest": {"neighbours": "9 Al at a mean 2.88 Å"}, "guest_to_neighbours_A": {"Ta": [2.72, 2.72, 2.72]}, "largest_move_of_the_host_A": 0.14, "guest_Hirshfeld_moment_muB": 1.75, "change_in_work_function_eV": -1.19, "segregation_energy_eV": 2.06}, "PBEsol": {"guest_Hirshfeld_moment_muB": 1.58}, "RPBE": {"guest_Hirshfeld_moment_muB": 1.63}, "change_in_work_of_separation_eV_per_guest": {"r²SCAN": 2.43, "PBEsol": 2.86, "RPBE": 2.46}, "at_this_coverage": {"r²SCAN": {"J_m2": 0.45, "percent_of_the_clean_work": 10.3}}, "agreement": "The methods agree on the sign. In r²SCAN, PBEsol and RPBE it raises the work of this parting, which isn't the easiest. They span 0.43 eV, or 15% of the largest."}, "notes_on_the_results": {"doubts": ["In r²SCAN, on the faces, the cell without the guest is magnetic, which may be an artefact.", "The clean Al3Sc parts more easily within itself, so this isn't where the joint would break, and its own atoms may also gain by staying on the other face."]}}, "structure": {"about": "The lowest form at the interface, relaxed in r²SCAN, in Å, from the guest outwards. The interface is normal to z.", "cell": [[8.669, 5.005, 0.0], [-8.669, 5.005, 0.0], [-2.89, 1.668, 25.415]], "atoms": "Ti 0.00 0.00 0.00; Al -1.44 -0.83 -2.25; Al 1.44 -0.83 -2.25; Al 0.00 1.67 -2.25; Al -1.42 -2.49 0.18; Al 1.42 -2.49 0.18; Al -2.86 0.02 0.18; Al 2.86 0.02 0.18; Al -1.45 2.47 0.18; Al 1.45 2.47 0.18; Ta 0.00 -1.66 2.51; Ta 1.44 0.83 2.51; Ta -1.44 0.83 2.51; N 0.00 0.00 3.97; Sc 0.00 -3.34 -2.28; Sc -2.90 1.67 -2.28; Sc 2.90 1.67 -2.28; Ta 2.90 -1.67 2.44; Ta -2.90 -1.67 2.44; Ta 0.00 3.35 2.44; N 1.45 -2.50 3.97; N -1.45 -2.50 3.97; N 2.89 0.00 3.96; N -2.89 0.00 3.96; N 1.44 2.50 3.97; N -1.44 2.50 3.97; Al 0.00 -1.67 -4.65; Al -1.44 0.83 -4.65; Al 1.44 0.83 -4.65; Al -2.89 -3.31 -2.30; Al 2.89 -3.31 -2.30; Al -4.31 -0.84 -2.30; Al 4.31 -0.84 -2.30; Al 1.43 4.16 -2.30; Al 0.00 -4.97 0.19; Al 4.30 2.49 0.19; Al -4.30 2.49 0.19; Ta -1.45 -4.16 2.52; Ta 4.33 0.83 2.52; Ta -4.33 0.83 2.52; Ta 2.88 3.33 2.52; Ta -2.88 3.33 2.52; Ta 0.00 -1.67 5.40; Ta 1.44 0.84 5.40; Ta -1.44 0.83 5.40; Sc -2.88 -1.66 -4.65; Sc 2.88 -1.66 -4.65; Sc 0.00 3.33 -4.65; Sc -5.78 0.00 -0.04; Sc 5.78 0.00 -0.04; Ta 2.89 -1.67 5.40; Ta -2.89 -1.67 5.40; Ta 0.00 3.34 5.40; N -4.33 -2.50 3.96; N 0.00 5.00 3.96; N -4.34 2.50 3.96; Al -1.44 -4.17 -4.67; Al 1.44 -4.17 -4.67; Al -4.33 0.84 -4.67; Al 4.33 0.84 -4.67; N 0.00 0.00 6.86; Ta -1.45 -4.17 5.41; Ta 4.33 0.83 5.41; Ta -4.34 0.83 5.41; Ta -2.89 3.34 5.41; N 5.78 0.00 3.98; N -5.78 0.00 3.98; Sc 0.00 0.00 -7.04; N -1.45 -2.50 6.86; N 1.45 -2.50 6.86; N 2.89 0.00 6.86; N -2.89 0.00 6.86; N 1.44 2.50 6.86; N -1.44 2.50 6.86; Al 1.44 -2.51 -7.02; Al -1.44 -2.50 -7.02; Al -1.45 2.50 -7.02; Al 1.45 2.50 -7.02; Al -2.89 0.01 -7.02; Al 2.89 0.01 -7.02; Al -5.78 -1.67 -4.67; Al 5.78 -1.67 -4.67; Al 7.24 -0.85 -2.30; Ta -7.22 0.84 2.52; Ta -5.78 -1.67 5.41; Ta 0.00 -1.67 8.31; Ta 1.44 0.83 8.31; Ta -1.45 0.83 8.31; N -4.33 -2.50 6.86; N 0.00 5.00 6.86; N -4.34 2.50 6.86; Al 4.33 2.50 -7.02; Al 0.00 -5.00 -7.02; Al 4.34 -2.50 -7.02; Ta 2.89 -1.67 8.31; Ta -2.89 -1.67 8.31; Ta 0.00 3.34 8.31; N 5.78 0.00 6.86; N -5.78 0.00 6.86; Ta -7.22 0.84 5.41; Sc 5.78 0.00 -7.05; Sc -5.78 0.00 -7.05; Ta -1.45 -4.17 8.31; Ta 4.33 0.83 8.31; Ta -4.33 0.83 8.31; Ta -2.89 3.34 8.31; Al 0.00 1.65 -9.40; Al -1.43 -0.82 -9.40; Al 1.43 -0.82 -9.40; N 0.00 0.00 9.75; Sc 2.89 1.67 -9.43; Sc 0.00 -3.34 -9.43; Sc -2.89 1.67 -9.43; N 1.45 -2.50 9.75; N 2.89 -0.01 9.75; N -1.45 -2.50 9.75; N 1.44 2.51 9.75; N -2.89 -0.01 9.75; N -1.44 2.51 9.75; Ta -5.78 -1.67 8.31; Al 4.35 -0.82 -9.40; Al 2.89 -3.36 -9.40; Al -4.35 -0.82 -9.40; N -4.33 -2.50 9.75; N 0.00 5.00 9.75; N -4.34 2.51 9.75; Ta -7.22 0.83 8.31; Al 5.78 1.65 -9.40; Ta 0.00 -1.67 11.21; Ta 1.45 0.84 11.21; Ta -1.45 0.84 11.21; N 5.78 0.00 9.75; N -5.78 0.00 9.75; Ta 2.89 -1.67 11.25; Ta -2.89 -1.67 11.25; Ta 0.00 3.34 11.25; Al 7.20 -0.82 -9.40; Al -7.21 -0.82 -9.40; Al 0.00 -1.60 -11.88; Al 1.39 0.80 -11.88; Al -1.39 0.80 -11.88; Ta 2.89 3.33 11.21; Ta -1.44 -4.17 11.21; Ta 4.33 0.84 11.21; Ta -2.89 3.33 11.21; Ta -4.33 0.84 11.21; Sc 2.89 -1.67 -11.69; Sc 0.00 3.34 -11.69; Sc -2.89 -1.67 -11.69; Al 4.39 0.80 -11.88; Al 1.50 -4.20 -11.88; Al -4.39 0.80 -11.88; Al 5.78 -1.60 -11.88; Al -5.78 -1.60 -11.88; Ta -7.23 0.84 11.21; Al 7.17 0.80 -11.88"}, "run_times": ["relaxations with the learned potential PET-MAD, which propose the guest's sites, 3 runs (108 to 156 atoms): 72 to 79 s each on 16 vCPUs (AMD EPYC, Intel Xeon).", "r²SCAN relaxation, 11 runs (108 to 156 atoms): 79 to 1,157 s each on 8 vCPUs (AMD EPYC, Intel Xeon).", "r²SCAN single point, with a search for lower electronic states, in the DFT code, 2 runs (108 atoms): 355 to 391 s each on 8 vCPUs (AMD EPYC).", "PBEsol stresses of the perfect crystal, for its lattice, in the DFT code (4 atoms): 5 s on 16 vCPUs (AMD EPYC).", "PBEsol single point, with a search for lower electronic states, in the DFT code, 2 runs (108 atoms): 108 to 137 s each on 8 vCPUs (AMD EPYC).", "RPBE stresses of the perfect crystal, for its lattice, in the DFT code (4 atoms): 5 s on 16 vCPUs (AMD EPYC).", "RPBE single point, with a search for lower electronic states, in the DFT code, 2 runs (108 atoms): 166 to 521 s each on 8 vCPUs (AMD EPYC, Intel Xeon).", "r²SCAN single point, with a search for lower electronic states, in the DFT code, 3 runs (156 atoms): 764 to 977 s each on 16 vCPUs (AMD EPYC).", "PBEsol single point, with a search for lower electronic states, in the DFT code, 2 runs (156 atoms): 716 to 1,227 s each on 16 vCPUs (Intel Xeon).", "RPBE single point, with a search for lower electronic states, in the DFT code, 2 runs (156 atoms): 567 to 899 s each on 16 vCPUs (AMD EPYC, Intel Xeon).", "r²SCAN single point, with a search for lower electronic states, in the DFT code (156 atoms): 251 s on one H200.", "r²SCAN single point, with a search for lower electronic states, in the DFT code, 4 runs (156 atoms): 124 to 280 s each on one H100.", "r²SCAN relaxation (156 atoms): 34 s on one H100.", "PBEsol single point, with a search for lower electronic states, in the DFT code, 2 runs (156 atoms): 36 to 46 s each on one H100.", "PBEsol single point, with a search for lower electronic states, in the DFT code (156 atoms): 45 s on one H200.", "RPBE single point, with a search for lower electronic states, in the DFT code, 2 runs (156 atoms): 38 to 50 s each on one H100.", "RPBE single point, with a search for lower electronic states, in the DFT code (156 atoms): 47 s on one H200."]}